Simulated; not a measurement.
{"formula": "YIr", "space_group": "Pnma", "property": "relaxed structure and formation energy", "method": {"name": "r²SCAN", "program": "our DFT code", "known_error": "On alloys and other crystals with few anions or none in our tests, it missed measured formation enthalpies by 0.05 eV per atom and volumes by 1.5% on average. Its competing phases and elements may have used any of our builds. Put on one zero, their energies agreed within 0.13 meV per atom in nine of ten, but about one magnetic run in fifty ended in another state."}, "notes": ["A learned potential took the relaxation's first steps, and DFT finished it. No distortion of lower symmetry was looked for, except any that an order of spins or orbitals brings, so the crystal may be unstable against one.", "The values with spin–orbit coupling rest on a further run, with no atom moved. All the others leave it out. In our tests on six compounds, our DFT code and VASP differed by 0.01 eV per atom on average in the coupling's effect on the formation energy.", "The hull is built from a list of measured and predicted phases of these elements, in the same method. Most of those were relaxed by a learned potential and then loosely by DFT, which in a few left the potential's cell as it was.", "In our tests the cohesive energies of 22 transition metals missed by 0.4 eV per atom on average, and a compound carries its elements' errors in proportion.", "The states at the Fermi level are averaged over about 0.1 eV.", "The formation energy is relative to hcp Y (ferromagnetic in r²SCAN, unlike the real metal; the moments lower that metal by about 40 meV per Y atom) and fcc Ir."], "structure": {"cell": {"a": 7.492, "b": 4.164, "c": 5.605}, "sites": [["Y", "4c", 0.1762, 0.25, 0.114], ["Ir", "4c", 0.0361, 0.25, 0.6272]], "relaxed_in": "r²SCAN", "before_relaxation": {"source": "a calculated one from the Alexandria database", "space_group": "Pnma", "cell": {"a": 7.499, "b": 4.204, "c": 5.627}, "sites": [["Y", "4c", 0.1759, 0.25, 0.1145], ["Ir", "4c", 0.0359, 0.25, 0.628]]}}, "values": {"formation_energy_eV_per_atom": -0.789, "energy_above_hull_meV_per_atom": 74, "cohesive_energy_eV_per_atom": 6.41, "band_gap_eV": 0.0, "states_at_fermi_level_per_eV_per_atom": 0.24, "unenhanced_sommerfeld_coefficient_mJ_per_K2_per_mol_of_atoms": 0.57, "density_g_per_cm3": 10.68, "volume_Å3_per_atom": 21.86, "magnetic_order": "none", "formation_energy_with_spin_orbit_eV_per_atom": -0.771, "band_gap_with_spin_orbit_eV": 0.0, "states_at_fermi_level_with_spin_orbit_per_eV_per_atom": 0.28, "dimensions_of_bonding": 3, "is_polar": false, "nearest_neighbours_Å": {"Ir–Ir": 2.58, "Y–Ir": 2.92}, "neighbours": {"Y": "7 Ir at 2.92 to 3.06 Å and 6 Y (2 at 3.60 and 4 at 3.66 Å)", "Ir": "2 Ir at 2.58 Å (108° apart) and 7 Y at 2.92 to 3.06 Å"}, "lowest_mixture_of_other_formulas": [{"formula": "Y4Ir3", "space_group": "R-3m", "share_of_atoms": 0.7, "formation_energy_eV_per_atom": -0.859, "structure_is_from": "Alexandria"}, {"formula": "YIr2", "space_group": "Fd-3m", "share_of_atoms": 0.3, "formation_energy_eV_per_atom": -0.872, "structure_is_from": "the Materials Project"}], "energy_above_that_mixture_meV_per_atom": 74}, "measured": ["Measured on YIr (Pm-3m): formation enthalpy -132 kJ/mol (powder, direct synthesis calorimetry at 1473 K).", "Measured on YIr (phase not stated): formation enthalpy -132 kJ/mol (298 K, high temperature calorimetry).", "Measured on YIr (Pm-3m): volume 19.65 Å³/atom (diffraction)."], "notes_on_the_results": {"notes": ["Another structure of this formula, a measured one (COD 1523282) in space group Pm-3m, lies 74 meV per atom below the crystal. That structure has a formation energy of −0.863 eV per atom and 20.0 Å³ per atom, and is listed with 2 atoms in its primitive cell. On its own mesh of k-points, that structure's gap is zero in r²SCAN.", "No lower state came from starting with parallel spins.", "Its electrons could fill whole bands, but these overlap the next by at least 0.73 eV."]}, "run_times": {"relaxation_and_ground_state": ["The learned potential PET-MAD, first guess at the structure, which DFT may not use (8 atoms): 10 s on 4 vCPUs (AMD EPYC).", "Our DFT code, r²SCAN single point, 5 runs (8 atoms): from 11 s (48 k-points, spin-polarised) to 32 s (200 k-points, spin-polarised, light settings) on 4 vCPUs (Intel Xeon), summing to 1.7 min.", "Our DFT code, r²SCAN relaxation (8 atoms, 224 k-points, 9 steps): 11 s on 16 vCPUs (Intel Xeon).", "Our DFT code, r²SCAN single point with band energies (8 atoms, 280 k-points, bands at 240 k-points): 11 s on 16 vCPUs (Intel Xeon).", "Our DFT code, r²SCAN single point with density of states (8 atoms, 108 k-points, 864-point k-mesh for the density of states): 17 s on 4 vCPUs (Intel Xeon).", "Our DFT code, r²SCAN+SOC single point with density of states (8 atoms, 108 k-points, 864-point k-mesh for the density of states): 15 s on 16 vCPUs (Intel Xeon).", "Together these used 18 vCPU-minutes."]}}